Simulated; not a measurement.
{"formula": "SrB2S4", "space_group": "R-3", "property": "surface energy and band edges", "of": {"face": "(0 0 0 1)", "termination": "Sr, with 3 S at 1.02 Å beneath it as cut"}, "method": {"name": "r²SCAN on a slab, with HSE06 for the band edges that are marked so", "program": "dft", "known_error": "In our tests on ten faces, ionisation energies were on average 0.4 eV off in HSE06 and 0.8 in r²SCAN, and up to 1.1 and 1.7 too low (MgO), and seven faces' affinities 0.3 and 0.4 eV off on average, and up to 0.9 and 1.2; the surface energy is untested."}, "notes": ["The band edges are the crystal's own, and leave out the face's states in the gap.", "The cut breaks 9.2 Sr–S (3.16 Å) bonds per nm², for the two new faces together.", "The slab is bare and stoichiometric. A learned potential (PET-OMat) chose its cut and starting positions, from which r²SCAN relaxed it, with its middle held. A reconstruction may have been missed.", "The remaining notes are on the crystal's structure and ground state.", "A real form can lie above another if it is made at high pressure or temperature. DFT can also misrank two forms, as r²SCAN puts rutile above anatase, and hcp Co above bcc.", "The gap in r²SCAN is typically 20 to 30% too narrow, by our tests."], "caution": "Some of these results are doubtful; see the notes after them.", "structure": {"cell": {"a": 8.687, "c": 21.778}, "sites": [["Sr", "3a", 0, 0, 0], ["Sr", "6c", 0, 0, 0.1937], ["B", "18f", 0.0333, 0.2159, 0.5816], ["S", "18f", 0.0353, 0.2305, 0.4146], ["S", "18f", 0.0437, 0.28, 0.9072]], "relaxed_in": "r²SCAN", "starting_structure": "a measured one from the Crystallography Open Database", "slab": {"atoms": 63, "thickness_A": 21.8, "surface_cell": {"a": 8.69, "b": 8.69, "gamma": 120.0}}}, "values": {"surface_energy_J_per_m2": 0.22, "ionisation_energy_eV": 7.3, "electron_affinity_eV": 3.99, "ionisation_energy_hse06_eV": 7.72, "electron_affinity_hse06_eV": 3.78, "gap_at_face_eV": 2.64, "filled_surface_states_above_valence_top_eV": 0.67, "tensile_surface_stress_averaged_over_directions_N_per_m": -0.8, "outer_atoms_move_out_from_slab_middle_A": {"Sr": -1.83}}, "ground_state": {"method": "r²SCAN", "program": "dft", "energy_above_hull_meV_per_atom": 13, "magnetic_order": "none"}, "notes_on_the_results": {"notes": ["Relaxing moves Sr atoms by up to 1.8 Å, so the values are of a face that has rearranged, and may no longer end as it was cut.", "The remaining notes are on the crystal's structure and ground state.", "The crystal lies 13 meV per atom above another structure of this formula, a measured one (COD 4027828) in space group P2_1/c."]}, "run_times": {"this_property": ["The learned potential PET-OMat, first guess at the structure, which DFT may not use (21 atoms): 12 s on 4 vCPUs (AMD EPYC).", "The learned potential PET-OMat, screening and relaxations of candidate slabs, 4 runs: from 82 s (at most 128 atoms, 1 face) to 9.1 min (at most 128 atoms, 13 faces) on 16 vCPUs (AMD EPYC), summing to 18 min.", "r²SCAN relaxation in a fixed cell, 7 runs (4 k-points, cell with vacuum): from 19 s (42 atoms, 7 steps) to 2.4 min (84 atoms, 18 steps) on 16 vCPUs (AMD EPYC), summing to 6.0 min.", "r²SCAN single point, 10 runs: from 11 s (42 atoms, 4 k-points, cell with vacuum) to 57 s (105 atoms, 6 k-points, cell with vacuum) on 16 vCPUs (AMD EPYC), summing to 4.1 min.", "r²SCAN single point, 4 runs: from 16 s (21 atoms, 36 k-points) to 19 s (21 atoms, 42 k-points) on 4 vCPUs (AMD EPYC), summing to 70 s.", "r²SCAN single point with band energies, 3 runs (cell with vacuum): from 26 s (63 atoms, 9 k-points, bands at 8 k-points) to 2.2 min (105 atoms, 6 k-points, bands at 17 k-points) on 16 vCPUs (AMD EPYC), summing to 3.6 min.", "r²SCAN single point with band energies (21 atoms, 16 k-points, bands at 1 k-point): 8 s on 4 vCPUs (AMD EPYC).", "HSE06 single point, 4 runs: from 12 s (21 atoms, 16 k-points) to 79 s (63 atoms, 2 k-points, cell with vacuum) on 16 vCPUs (AMD EPYC), summing to 3.2 min.", "Together these used 9.3 vCPU-hours.", "These runs were for 4 cuts of its faces together."]}}